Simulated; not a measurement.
{"formula": "CuAgAu", "space_group": "P2_1/m", "property": "Bader charges", "method": {"name": "r²SCAN, with Bader's analysis of the density", "program": "our DFT code", "known_error": "In our tests on over 100 crystals, our DFT code's and VASP's mean charges of an element differed by 0.01 e in the median, and by about 0.3 e at most, in perchlorates, where our DFT code's match a calculation with all the electrons."}, "notes": ["A Bader charge is not an oxidation state: in a salt it's usually smaller, and in an alloy it also counts how the atoms share the space.", "Our own script averages the atoms' charges, and gives any maximum of the density on a bond between two like atoms of a non-metal or metalloid to those atoms.", "Electrons between the atoms, as in an electride, count as an atom's unless the density has a maximum there.", "The values leave out spin–orbit coupling."], "values": {"mean_charges_e": {"Cu": 0.27, "Ag": 0.11, "Au": -0.38}, "mean_basin_volumes_Å3": {"Cu": 11.3, "Ag": 16.2, "Au": 19.0}}, "structure": {"cell": {"a": 2.818, "b": 4.148, "c": 8.073, "beta": 99.92}, "sites": [["Cu", "2e", 0.0381, 0.25, 0.0825], ["Ag", "2e", 0.2068, 0.25, 0.4136], ["Au", "2e", 0.3952, 0.25, 0.787]], "relaxed_in": "r²SCAN", "starting_structure": "a calculated one from the Alexandria database"}, "ground_state": {"method": "r²SCAN", "program": "our DFT code", "energy_above_hull_meV_per_atom": 39, "magnetic_order": "none"}, "run_times": {"this_property": ["Our DFT code, r²SCAN single point with Bader charges (6 atoms, 972 k-points): 40 s on 4 vCPUs (AMD EPYC)."]}}